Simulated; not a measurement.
{"formula": "SrMo6S8", "space_group": "R-3", "property": "dilute substitutional solute", "of": {"solute": "Al"}, "method": {"name": "r²SCAN supercell, relaxed in a fixed cell and corrected for its strain", "program": "dft", "known_error": "In pure non-magnetic metals, plain r²SCAN missed 22 measured heats of solution by 0.13 eV on average and up to 0.5, 32 changes of volume by 0.6 Å³ and up to 3.8, with transition metals' the worst, and 18 bindings with a vacancy by 0.07 eV and up to 0.2, and all three heats at saturation were 0.3 to 0.7 eV too high; no compound was checked; no magnet was checked in this functional."}, "notes": ["One atom of Al took the place of one of Sr or Mo or S in a ferromagnetic supercell of 60 atoms that repeats every 11.4 Å, and the atoms were relaxed in the fixed cell. Each of four unlike sites was calculated.", "An element's sites are numbered in the order in which the structure lists them."], "caution": "The crystal's structure or ground state is in some doubt; see the notes after the results.", "values": {"replaces": "Sr", "heat_of_solution_from_its_element_eV": -0.09, "chemical_potential_of_the_replaced_atom_for_that_heat_from_its_element_eV": -4.06, "heat_of_solution_at_saturation_eV": 1.18, "change_of_volume_Å3_per_solute_atom": -4.7}, "structure": {"cell": {"a": 9.314, "c": 11.624}, "sites": [["Sr", "3a", 0, 0, 0], ["Mo", "18f", 0.0134, 0.1704, 0.4053], ["S", "6c", 0, 0, 0.2467], ["S", "18f", 0.0115, 0.3768, 0.2517]], "relaxed_in": "r²SCAN", "starting_structure": "a measured one from the Crystallography Open Database"}, "ground_state": {"method": "r²SCAN", "program": "dft", "energy_above_hull_meV_per_atom": 0, "magnetic_order": "ferromagnetic", "kind_of_order_is_decided_in_this_method": false}, "notes_on_the_results": {"notes": ["Its heat of solution on Sr is −0.09 eV, counted from fcc Al (space group Fm-3m), so dissolving it gives off heat. That is for the growth of the host that favours the solute most, with a chemical potential, counted from the element at 0 K, of −4.06 eV for Sr, in equilibrium with elemental Mo and solid MoS₂ from the Materials Project. The heat would be 0.17 eV on Mo, 0.99 eV on S1 and 1.36 eV on S2, in the growth that favours each. So those differences needn't be site preferences. The Al prefers the site of Sr to that of Mo by 0.51 eV where the host is grown poorest in Sr, the site of Mo to that of Sr by 0.22 eV where it is poorest in Mo, and the site of Mo to that of Sr by 0.18 eV where it is poorest in S. At saturation the heat on Sr is 1.18 eV, with chemical potentials, counted from the elements at 0 K, of −1.28 eV for Al and −4.06 eV for Sr, in equilibrium with elemental Mo and solid AlMo₄S₈ from the Materials Project. The higher the heat at saturation, the less dissolves.", "With the Al on Sr, relaxing moves the nearest atoms: 8 S by between 0.12 Å inwards and 0.04 Å outwards. The Al ends 2.14 Å off the site, and as nearest neighbours has 5 S at 2.32 to 2.60 Å. By the cell's stress and the host's bulk modulus, each atom of Al would shrink the crystal by 4.7 Å³, or 24% of a mean atom's volume. One Sr lies 6.6 Å away, about as far as the supercell reaches, yet its bond to one S, which is 4.5 Å from the defect, goes from 3.18 to 3.07 Å. So the distortion may be that of the defect and its copies together, and a lone one's may differ. The Al has next to no moment. It changes the crystal's net moment by −3.83 μB. The supercell loses most of its net moment, so a lone defect's effect on the moment may be very different.", "On Mo the Al would change the volume by +0.8 Å³, and has 5 S at 2.30 to 2.48 Å and 4 Mo at 2.95 to 3.10 Å. On S1 it would change the volume by +0.7 Å³, ends 1.89 Å off the site, and has 3 S at 2.29 to 2.40 Å and 1 Mo at 2.54 Å. On S2 it would change the volume by −1.5 Å³, ends 1.56 Å off the site, and has 2 S at 2.41 to 2.53 Å and 2 Mo at 2.77 to 2.86 Å.", "No site between the atoms was calculated. Each cell was relaxed again after the Al had been pushed 0.3 Å off its place, so that no symmetry could hold it. That lowered the cell's energy by 1.41 eV for the lone Al on Sr and 1.59 eV for the lone Al on S1, and the results above are for those forms. A lower form may still have been missed. Zero-point motion and the entropy of vibrations are left out.", "The remaining notes are on the crystal's structure and ground state.", "The magnetic order is undecided, since a rougher run with opposed spins, which are slight within the atomic spheres, ended near or below parallel spins and wasn't followed up. DFT often gives a metal weak moments that the real one lacks, so this one's may not be real.", "The ground state's Fermi level lies about 0.4 eV below a gap of about 1.2 eV, with 2 holes between them for every 15 atoms."]}, "run_times": {"this_property": ["Choice of a supercell: 2 s on 16 vCPUs (AMD EPYC).", "r²SCAN single point, 16 runs: from 20 s (15 atoms, 500 k-points, spin-polarised) to 18 min (60 atoms, 5×5×5 k-mesh, spin-polarised) on 16 vCPUs (AMD EPYC), summing to 1.7 h.", "r²SCAN relaxation in a fixed cell, 19 runs (60 atoms, 3×3×3 k-mesh): from 85 s (spin-polarised, 9 steps) to 23 min (spin-polarised, 26 steps) on 16 vCPUs (AMD EPYC), summing to 2.3 h.", "Together these used 64 vCPU-hours.", "Its runs, timed or not, include those on the perfect crystal, but not any shared ones behind its elements' energies and its competing phases."]}}